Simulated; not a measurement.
{"step": "Al(N(CH3)2)2F* → Al(N(CH3)2)F* + N(CH3)2*", "face": "RhAl(110)", "about": "Part of a network of reactions for the thermal atomic layer deposition of RhAl on itself. The slab was cut from the crystal at rev-vdW-DF2's lattice (a = 2.990 Å), and is 6.4 Å thick, with its lowest 50% of atoms held and Al and Rh outermost. In rev-vdW-DF2 it had the lowest surface energy of 8 endings of 5 low-index faces that aren't polar, each in its smallest cell, at chemical potentials midway between those of the film's equilibria with its two neighbouring solids. In rev-vdW-DF2's tests of this slab with Cl, CO and an adatom, a finer k-mesh than the energies' moved an energy of adsorption by up to 0.04 eV (2.3%), a wider cell (where the site was the same) by 0.009 eV (0.5%), and more held layers by 0.06 eV (3.7%), where the percentages are of those energies' mean size.", "method": "Plane-wave PAW DFT in our DFT code. rev-vdW-DF2 made the structures and vibrations, from starts that learned potentials proposed, and r²SCAN+rVV10, optB88-vdW and RPBE are single points on those structures. optB88-vdW is close kin to rev-vdW-DF2, so their agreement shows little, and RPBE has no dispersion, so it binds large fragments too weakly. A star marks what is adsorbed. Each fragment is alone in its cell on a clean face, where a film that grows is crowded and rough. Energies are electronic, with no zero-point energy unless they say so. The slab is Al32Rh32, with its lowest 32 atoms held, in a cell of 1.01 nm² by 25 Å, with a dipole correction. Its k-mesh is 2×2 shifted for structures and 3×3 for energies, which are extrapolated from a Gaussian smearing of 0.2 eV. Each energy had a search for lower electronic states. rev-vdW-DF2's also tested for a magnet, and the other methods have spin only where it found one. Wavenumbers are with the slab held still, so by the reduced mass the stretch of a bond to one of its atoms is too low, by up to about half where that atom is much the lighter. Reactants and products are each at their lowest found, and apart, from runs that aren't among those timed here. Free molecules and solids were relaxed in rev-vdW-DF2 too, in cells and meshes of their own, and each method has one cutoff for them and the slab. Atoms count as bonded within 1.22 times the sum of their covalent radii plus 0.1 Å, and hollows of different stacking aren't told apart.", "search": "The learned potential PET-MAD began 18 scans and 40 guesses with the bonds half made, and refined the lowest, which it also tried at 24 other places. Another learned potential climbed from 32 copies of the lowest tops. DFT tried 4 of the lowest paths, and a lower one may exist. Moves between sites and conformers are taken to be faster than the step. One calculator jumped between all these structures, which is the likely cause of any warning on its trajectory's energy.", "known_errors": ["Against 15 barriers of small molecules on Ru, Rh, Ir and NiAl, derived from measurements (three are those of functionals that match molecular beams, one of them RPBE), the mean absolute error was 0.41 eV (46% of the mean size) in rev-vdW-DF2, 0.50 (55%) in r²SCAN+rVV10, 0.35 (39%) in optB88-vdW and 0.16 (18%) in RPBE. On average rev-vdW-DF2 put the 7 from the gas 0.56 eV (77%) too low, the 5 splittings on the surface 0.29 eV (31%) too low and the 3 recombinations 0.28 eV (22%) too high. In rev-vdW-DF2, 29 differences between them of over 0.2 eV (0.87 on average) were 58% off, and 86% had the right sign. So rev-vdW-DF2 missed our pass mark (0.2 eV and 25%, with differences under 50% off and 85% right in sign). RPBE met it. Trends between faces are barely tested. No measured case had a halogen, a precursor or a large ligand, or was on Mo or a silicide.", "In all 26 whole reactions that were checked against tabulated enthalpies (of metal halides, carbonyls and RuO₄), all four methods put the way from the gaseous precursor to the film too far uphill, by a mean 1.6 to 1.9 eV a molecule (47% to 57% of the mean size). Their spread doesn't show this error, and how it's shared among the steps is unknown.", "A random 162 steps were searched again on PET-MAD alone, about three times as hard and from another seed. In rev-vdW-DF2 its top was over 0.1 eV lower (about 14% of a typical barrier) in 24, and that much higher in 11. Only 10 of the lower ones were converged saddles that lead to the products, and those were at most 0.5 eV lower.", "As a test of the program alone, VASP made r²SCAN+rVV10 single points on the same structures for 1099 steps of smaller fragments without spin. Its barriers differed from our DFT code's by a mean 0.004 eV (0.6% of their mean size), and by at most 0.03."], "outcome": "The top is a saddle that was converged on DFT's forces, with a negative curvature along its mode. DFT relaxations from its two sides gave the structures before and after it. Those could stop at 0.05 eV/Å, so either may be a shelf and no true minimum.", "top_above_the_reactants_eV": {"rev-vdW-DF2": 0.7, "r²SCAN+rVV10": 0.71, "optB88-vdW": 0.75, "RPBE": 0.7, "range": "0.05 eV, 7% of their mean size (0.05 eV without RPBE)"}, "top_above_the_free_molecule_eV": {"rev-vdW-DF2": -2.04, "r²SCAN+rVV10": -2.26, "optB88-vdW": -2.14, "RPBE": -0.5, "range": "1.76 eV, 101% of their mean size (0.22 eV without RPBE)", "signs": "agree"}, "reaction_energy_eV": {"rev-vdW-DF2": 0.2, "r²SCAN+rVV10": 0.15, "optB88-vdW": 0.34, "RPBE": 0.24, "range": "0.19 eV, 82% of their mean size (0.19 eV without RPBE)", "signs": "agree"}, "rates": {"about": "By transition-state theory, at kT/h over the highest in free energy of the top and the two sides, with no tunnelling, diffusion or count of equivalent paths. Where two fragments meet, a constant is per site, and is to be multiplied by both coverages. The adsorbate's atoms vibrate harmonically on a rigid slab, with imaginary modes and those under 50 cm⁻¹ raised to that, which understates the entropy of what is loosely bound.", "°C": [200, 300, 400], "forward": {"rev-vdW-DF2_zero_point_change_to_the_top_eV": -0.06, "rev-vdW-DF2_prefactor_over_the_top_at_300_°C_per_s": "2.1e+13", "log10_rate_constant_per_s": {"rev-vdW-DF2": [6.4, 7.7, 8.5], "r²SCAN+rVV10": [6.4, 7.6, 8.5], "optB88-vdW": [5.9, 7.2, 8.2], "RPBE": [6.4, 7.7, 8.5], "range": [0.5, 0.5, 0.3], "range_without_RPBE": [0.5, 0.5, 0.3]}}, "backward": {"rev-vdW-DF2_zero_point_change_to_the_top_eV": -0.01, "rev-vdW-DF2_prefactor_over_the_top_at_300_°C_per_s": "6.3e+12", "log10_rate_constant_per_s": {"rev-vdW-DF2": [7.6, 8.5, 9.2], "r²SCAN+rVV10": [6.9, 8.0, 8.7], "optB88-vdW": [8.5, 9.3, 9.8], "RPBE": [8.0, 8.8, 9.4], "range": [1.6, 1.3, 1.1], "range_without_RPBE": [1.6, 1.3, 1.1]}}, "from_the_gas": {"about": "Of an ideal gas that is trapped at every collision, and then either leaves or takes this step, on 15 sites a nm².", "collisions_per_site_and_s_at_10_Pa": [7000.0, 6300.0, 5800.0], "log10_chance_per_collision": {"rev-vdW-DF2": [0.0, 0.0, 0.0], "r²SCAN+rVV10": [0.0, 0.0, 0.0], "optB88-vdW": [0.0, 0.0, 0.0], "RPBE": [-1.3, -2.1, -2.6], "range": [1.3, 2.1, 2.6], "range_without_RPBE": [0.0, 0.0, 0.0]}}}, "in_rev-vdW-DF2": {"apart": {"Al(N(CH3)2)2F*": "Al to 2 Al and 1 Rh; N to 1 Al (×2)", "Al(N(CH3)2)F*": "Al to 2 Al and 2 Rh; N to 1 Al", "N(CH3)2*": "N to 1 Al and 1 Rh"}, "along_the_path": {"before": {"eV_against_the_top_on_the_structures_mesh": -0.72, "parting_Al1–N15_Å": 1.98, "bonded": "Al to 2 Al and 1 Rh; N to 1 Al (×2)"}, "top": {"eV_against_the_top_on_the_structures_mesh": 0.0, "parting_Al1–N15_Å": 2.86, "bonded": "Al to 2 Al and 1 Rh; N to 1 Al (×2)"}, "after": {"eV_against_the_top_on_the_structures_mesh": -0.45, "parting_Al1–N15_Å": 3.48, "bonded": "Al to 2 Al and 2 Rh; N to 1 Al; N to 1 Al and 1 Rh"}}, "at_the_top": {"bonds_to_the_slab_Å": {"Al1–Rh(s)": [2.36], "Al1–Al(s)": [2.87, 2.98], "N6–Al(s)": [2.06], "N15–Al(s)": [1.9]}, "own_bonds_Å": {"Al1–N6": 1.95, "C2–N6": 1.48, "N6–C7": 1.48, "C11–N15": 1.46, "N15–C16": 1.46, "Al1–F20": 1.68}, "bader_charge_e": -0.28, "bader_charges_e": {"Al1": 2.14, "C2": 0.29, "N6": -1.48, "C7": 0.28, "C11": 0.32, "N15": -1.31, "C16": 0.31, "F20": -0.88}, "work_function_eV": {"clean": 5.05, "with_it": 4.44}, "d_band_centre_of_the_bonded_atoms_when_clean_eV": -1.61, "largest_move_of_a_slab_atom_Å": 0.4, "wavenumbers_cm-1": "149i 58 71 80 85 120 126 164 172 181 202 228 233 241 251 256 278 293 316 356 458 480 512 771 877 912 1019 1021 1064 1074 1089 1109 1122 1139 1205 1206 1374 1379 1389 1395 1408 1417 1423 1429 1432 1439 1449 1454 2809 2868 2885 2902 2908 2912 2940 2946 2956 2965 2967 2978", "structure_Å": "Al1 0.00 0.00 2.11; C2 -2.14 1.55 3.19; H3 -2.72 2.49 3.17; H4 -1.93 1.28 4.24; H5 -2.77 0.76 2.75; N6 -0.89 1.71 2.42; C7 -0.06 2.74 3.07; H8 -0.57 3.73 3.04; H9 0.13 2.48 4.13; H10 0.91 2.84 2.55; C11 3.20 0.61 2.97; H12 3.04 1.58 2.46; H13 2.59 0.61 3.89; H14 4.26 0.55 3.27; N15 2.82 -0.49 2.10; C16 3.00 -1.76 2.80; H17 2.36 -1.82 3.70; H18 2.74 -2.62 2.14; H19 4.05 -1.90 3.12; F20 0.14 -0.72 3.62; Al(s) 2.30 -0.45 0.26; Al(s) -1.18 1.98 0.40; Rh(s) -0.28 -0.50 -0.17"}}, "notes": ["No barrier was sought between the gas and its adsorbed state."], "run_times": ["a search for a fragment's poses with the learned potential PET-MAD (84 atoms): 286 s on 16 vCPUs (Intel Xeon).", "a search for a step's saddles with the learned potential PET-MAD (84 atoms): 328 s on 16 vCPUs (AMD EPYC).", "rev-vdW-DF2 search for a saddle and its ends in our DFT code, with the learned potential PET-MAD choosing the steps, 2 runs (84 atoms): 302 to 759 s each on 16 vCPUs (AMD EPYC).", "rev-vdW-DF2 relaxation of a slab in our DFT code (64 atoms): 21 s on 16 vCPUs (AMD EPYC).", "rev-vdW-DF2 single point on a slab in our DFT code, with a search for lower electronic states, 3 runs (64 to 84 atoms): 12 to 153 s each on 16 vCPUs (AMD EPYC).", "r²SCAN+rVV10 single point on a slab in our DFT code, with a search for lower electronic states, 2 runs (64 to 84 atoms): 72 to 244 s each on 16 vCPUs (AMD EPYC, Intel Xeon).", "optB88-vdW single point on a slab in our DFT code, with a search for lower electronic states, 2 runs (64 to 84 atoms): 21 to 36 s each on 16 vCPUs (AMD EPYC).", "RPBE single point on a slab in our DFT code, with a search for lower electronic states, 2 runs (64 to 84 atoms): 18 to 22 s each on 16 vCPUs (AMD EPYC).", "searches for saddles and their ends with a learned potential, and not DFT (84 atoms): 18 s on one shared H100.", "rev-vdW-DF2 force constants of an adsorbate by finite differences in our DFT code, 4 runs (84 atoms): 246 to 448 s each on 16 vCPUs (AMD EPYC, Intel Xeon)."]}